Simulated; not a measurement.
{"formula": "Cu3GeO2(PO4)2", "space_group": "P2_1/m", "property": "vacancy", "of": {"defect": "Ge vacancy", "charge": 0}, "method": {"name": "r²SCAN supercell, relaxed in a fixed cell", "program": "dft", "known_error": "In 25 pure metals the vacancy's energy was 0.3 eV from the measured one on average and up to 1.1 eV off, and five vacancies other than O's in compounds with a gap were 0.2 to 1.1 eV too low; no alloy or metallic compound was checked, and of magnetic compounds only two oxides, whose O vacancies were 0.3 and 0.9 eV too high."}, "notes": ["It is in an antiferromagnetic supercell of 128 atoms that repeats every 11.7 Å.", "In the compound the chemical potential of Ge is at most its element's, and wherever it is lower, the vacancy costs less by as much.", "Only the neutral defect was calculated, though in a crystal with a gap a charged one may cost less.", "The remaining notes are on the crystal's structure and ground state.", "r²SCAN can choose the wrong magnetic order, or give one to a crystal that really has none."], "caution": "Some of these results are doubtful; see the notes after them.", "structure": {"cell": {"a": 4.665, "b": 8.295, "c": 9.607, "beta": 104.33}, "sites": [["Cu", "2a", 0, 0, 0], ["Cu", "4f", 0.0562, 0.0656, 0.3326], ["Ge", "2e", 0.313, 0.25, 0.8235], ["P", "2e", 0.5032, 0.25, 0.1323], ["P", "2e", 0.5927, 0.25, 0.5464], ["O", "2e", 0.2967, 0.25, 0.43], ["O", "2e", 0.52, 0.25, 0.6966], ["O", "2e", 0.605, 0.25, 0.9859], ["O", "2e", 0.7947, 0.25, 0.2501], ["O", "4f", 0.1129, 0.0749, 0.8271], ["O", "4f", 0.232, 0.5984, 0.4657], ["O", "4f", 0.325, 0.0978, 0.1387]], "relaxed_in": "r²SCAN", "starting_structure": "a calculated one from the Materials Project"}, "values": {"formation_energy_with_its_atom_put_in_its_element_eV": 8.25, "the_same_with_no_atom_moved_eV": 10.55, "element_as": "Ge (space group Fd-3m)", "change_of_net_moment_muB": 2.0}, "ground_state": {"method": "r²SCAN", "program": "dft", "energy_above_hull_meV_per_atom": 17, "magnetic_order": "antiferromagnetic"}, "notes_on_the_results": {"notes": ["Those differ slightly, which adds to the error of any difference between the runs, and can by itself fail a check.", "Relaxing moves the nearest atoms: 4 O by between 0.94 Å inwards and 0.30 Å outwards. That counts only the distance from the site, and the whole move is up to 1.63 Å. The distances that shorten by 0.4 Å or more, to under 3.6 Å, are 1 O–O from 2.90 to 1.24 Å, 1 Cu–O from 3.71 to 1.97 Å, 2 Cu–O from 2.63 to 2.19 Å, 1 Cu–O from 2.76 to 2.21 Å, 1 Cu–P from 4.37 to 3.22 Å, 2 Cu–P from 3.67 to 3.25 Å and 20 more, which may include new bonds. Further out, 1 Cu and 1 O move by 0.7 to 1.3 Å.", "The crystal's gap in r²SCAN is 1.56 eV, and the vacancy leaves 1.0 empty states in it, about 0.5 eV above the valence band, and 3.0 empty states in it, about 1.1 eV above the valence band. Further empty levels lie down to about 0.2 eV under the conduction band, and its filled levels lie up to about 0.3 eV above the valence band.", "Many real oxides, nitrides and halides trap a hole on one or two anions beside a cation's vacancy, and a functional without exact exchange tends to spread it. So such a vacancy's empty levels may lie much deeper in the gap, and nothing here shows that it is a shallow acceptor.", "A learned potential (PET-OMat) gave DFT its first guess. It also pushed the atoms around this vacancy to look for other minima, and the lowest that it reached in that way led DFT to the form that counts. Such a search can miss a still lower one. Nine further starting structures for DFT had a new bond or two between the vacancy's anions, or one anion moved into the empty site. Those gave no clearly lower form. Also relaxed: the same site from a starting structure with bonded anions, 0.35 eV higher (its largest move is O's 1.47 Å, its shortest new contact is O–O at 1.23 Å and its highest filled level lies about 0.4 eV above the valence band); the same site from a starting structure with an anion in the empty site, 0.49 eV higher (its largest move is O's 1.92 Å, its shortest new contact is O–O at 1.41 Å and its highest filled level lies about 0.4 eV above the valence band); the same site from a starting structure with an anion in the empty site, 0.59 eV higher (its largest move is O's 1.84 Å, its shortest new contact is O–O at 1.40 Å and its highest filled level lies about 0.5 eV above the valence band); the same site from a starting structure with bonded anions, 1.00 eV higher; the same site from its first guess, 1.27 eV higher; the same site from the undistorted crystal, 1.30 eV higher; the same site from a starting structure with bonded anions, 1.46 eV higher; the same site from a starting structure with bonded anions, 1.93 eV higher.", "The remaining notes are on the crystal's structure and ground state.", "Without a U, the gap in r²SCAN of a compound with moments on an open d shell can be several times too narrow."]}, "run_times": {"this_property": ["The learned potential PET-OMat, relaxations of a supercell with a vacancy (127 atoms, 1 defect position): 3.9 min on 16 vCPUs (AMD EPYC).", "r²SCAN relaxation in a fixed cell, 12 runs (4 k-points, spin-polarised): from 2.9 min (127 atoms, 11 steps) to 5.8 min (127 atoms, 23 steps) on 16 vCPUs (AMD EPYC), summing to 52 min.", "r²SCAN single point, 12 runs (spin-polarised): from 13 s (64 atoms, 8 k-points) to 2.8 min (127 atoms, 16 k-points) on 16 vCPUs (AMD EPYC), summing to 14 min.", "r²SCAN single point, with its SCF unconverged (127 atoms, 4 k-points, spin-polarised): 17 min on 16 vCPUs (AMD EPYC).", "r²SCAN single point (127 atoms, 4 k-points, spin-polarised): 12 min on 32 vCPUs (AMD EPYC).", "r²SCAN single point (127 atoms, 4 k-points, spin-polarised): 5.6 min on 16 vCPUs (AMD EPYC).", "r²SCAN relaxation in a fixed cell, with its SCF unconverged (127 atoms, 4 k-points, spin-polarised, 8 steps): 54 min on 16 vCPUs (AMD EPYC).", "r²SCAN relaxation in a fixed cell (127 atoms, 4 k-points, spin-polarised, 15 steps): 2.3 h on 32 vCPUs (AMD EPYC).", "Together these used 118 vCPU-hours.", "Its runs, timed or not, include those on the perfect crystal, but not any shared ones behind its element's energy."]}}